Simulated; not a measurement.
{"formula": "AgAlTeSe", "space_group": "I2_12_12_1", "property": "lattice thermal conductivity", "of": {"temperature_K": 300}, "method": {"name": "the phonons' Boltzmann equation with three-phonon, four-phonon and isotope scattering, and wave-like tunnelling between branches, on forces from r²SCAN+rVV10", "program": "The DFT code, phono3py 4.13 and FourPhonon 1.3, with our own scripts for the force constants", "known_error": "In our test of r²SCAN near 300 K on 7 crystals with such strongly damped phonons, it was typically a factor of 1.4 from the measured value, and mostly too low."}, "notes": ["Te and Se are ordered here on sites with like surroundings, over which a real sample may mix them at random. The conductivity is the ordered model's. Scattering by disorder is left out, so the disordered alloy's may be several times lower, above all where it mixes unlike masses.", "The conductivity is a mean over directions, for the perfect lattice as it is at 0 K, whether or not that survives to this temperature.", "The force constants were fitted to the forces in 178 randomly displaced supercells, with Born charges found by perturbation theory with r²SCAN.", "The strongest bonds set the cubic forces' share, which says little of a loosely held atom.", "The carriers' medians are weighted by the heat that each mode carries, and that of the free path needn't be the product of the other two. These medians follow whichever modes still carry the heat, so more scattering can raise them.", "Branches are counted from the lowest at each wavevector.", "The phonons' mesh has 1,210 wavevectors, and a listed mode's share of the heat is that of all its equivalent wavevectors together. The modes nearest Γ also stand for the longer waves that the mesh misses, so their shares, and those of the lowest frequencies, depend on the mesh. The four-phonon rates are sampled at random, so the lifetime and share of a mode that is scattered mostly that way can be far off.", "Tunnelling between branches is in the conductivity, and is left out of the shares of the heat and of the medians.", "The grains' walls are taken to scatter every phonon. The values by axis within one grain have the bulk crystal's tunnelling.", "Wavevectors q are in the reciprocal axes of the conventional cell.", "The values leave out spin–orbit coupling.", "The remaining notes are on the crystal's structure and ground state.", "r²SCAN+rVV10 puts Cu's and Ag's filled d levels too high, so such a compound's gap is typically 0.6 to 1.1 eV too narrow, and can close.", "With spin–orbit coupling a gap in r²SCAN+rVV10 is usually too narrow, so it needn't be nearer the real one than the gap without."], "caution": "Some of these results are doubtful; see the notes after them.", "values": {"conductivity_W_per_m_K": 0.65, "conductivity_by_axis_W_per_m_K": {"a": 0.7, "b": 0.67, "c": 0.57}, "isotopically_pure_conductivity_W_per_m_K": 0.65, "conductivity_in_100_nm_grains_W_per_m_K": 0.55, "conductivity_by_axis_within_one_100_nm_grain_W_per_m_K": {"a": 0.59, "b": 0.57, "c": 0.49}, "frequency_below_which_heat_is_carried_in_100_nm_grains_cm-1": {"50%": 36, "90%": 132}, "percent_of_heat_by_the_lowest_three_branches_in_100_nm_grains": 46, "lattice_thermal_diffusivity_mm2_per_s": 0.45, "isochoric_heat_capacity_MJ_per_m3_K": 1.43, "heat_carriers": {"median_free_path_nm": 5.7, "median_speed_km_per_s": 1.3, "median_lifetime_ps": 4.9, "percent_of_heat_capacity_that_carries_half_the_heat": 1.5}, "frequency_below_which_heat_is_carried_cm-1": {"50%": 31, "90%": 121}, "percent_of_heat_by_frequency_cm-1": {"0 to 50": 72, "50 to 100": 15, "100 to 150": 6, "150 to 200": 0, "200 to 250": 0, "250 to 300": 0, "300 to 350": 6, "over 350": 1}, "percent_of_heat_by_branch": {"1": 21, "2": 21, "3": 12, "4": 7, "5": 11, "6": 4, "7 to 24": 23}, "modes_that_carry_the_most_heat": [{"branch": 2, "at": "q = (1/11, 0, 0)", "equivalent_wavevectors": 2, "frequency_cm-1": 10, "speed_km_per_s": 1.9, "lifetime_ps": 110, "percent_of_heat": 4.1}, {"branch": 2, "at": "q = (0, 1/11, 0)", "equivalent_wavevectors": 2, "frequency_cm-1": 9, "speed_km_per_s": 2.0, "lifetime_ps": 84, "percent_of_heat": 3.3}, {"branch": 1, "at": "q = (1/11, 1/11, 0)", "equivalent_wavevectors": 4, "frequency_cm-1": 10, "speed_km_per_s": 1.4, "lifetime_ps": 66, "percent_of_heat": 2.5}, {"branch": 1, "at": "q = (1/11, 0, 1/5)", "equivalent_wavevectors": 4, "frequency_cm-1": 10, "speed_km_per_s": 1.4, "lifetime_ps": 66, "percent_of_heat": 2.4}, {"branch": 1, "at": "q = (0, 1/11, 1/5)", "equivalent_wavevectors": 4, "frequency_cm-1": 10, "speed_km_per_s": 1.3, "lifetime_ps": 66, "percent_of_heat": 2.4}, {"branch": 1, "at": "q = (1/11, 1/11, 1/5)", "equivalent_wavevectors": 8, "frequency_cm-1": 13, "speed_km_per_s": 1.3, "lifetime_ps": 39, "percent_of_heat": 2.3}, {"branch": 3, "at": "q = (0, 0, 1/5)", "equivalent_wavevectors": 2, "frequency_cm-1": 20, "speed_km_per_s": 3.2, "lifetime_ps": 16, "percent_of_heat": 2.0}, {"branch": 5, "at": "q = (1/11, 1/11, 1/5)", "equivalent_wavevectors": 8, "frequency_cm-1": 36, "speed_km_per_s": 2.9, "lifetime_ps": 6.1, "percent_of_heat": 1.7}], "heat_capacity_weighted_anharmonic_linewidth_percent_of_frequency": 4.9, "cubic_forces_at_classical_thermal_displacements_percent_of_harmonic": 22, "four_phonon_percent_of_heat_carrying_phonons_scattering": 33, "tunnelling_percent_of_conductivity": 18}, "structure": {"cell": {"a": 6.078, "b": 6.281, "c": 11.382}, "sites": [["Ag", "4c", 0, 0.25, 0.1107], ["Al", "4c", 0, 0.25, 0.6164], ["Te", "4a", 0.7328, 0, 0.25], ["Se", "4b", 0.25, 0.9593, 0]], "relaxed_in": "r²SCAN+rVV10", "starting_structure": "a calculated one, made by putting other elements into a structure from the Materials Project or the Crystallography Open Database and relaxing it with the learned potential PET-OMat"}, "ground_state": {"method": "r²SCAN+rVV10", "program": "dft", "energy_above_hull_meV_per_atom": 27, "magnetic_order": "none"}, "notes_on_the_results": {"notes": ["The conductivity would be 52% higher without four-phonon scattering, and 1% lower in the relaxation-time approximation.", "Our own correction for the longest sound waves, which phono3py's mesh samples poorly, gives 9% of the conductivity.", "Tunnelling isn't calculated again for the mean values without four-phonon scattering, with one isotope of each element and in grains, but is held at 0.12 W/(m K).", "By the fitted force constants, the lowest optical mode at Γ is 20 cm⁻¹, with 62% of its kinetic energy on Ag, 24% on Te and 12% on Se; and the lowest mode of the waves that double the cell, at the zone-boundary point q = (0, 0, 1), is 21 cm⁻¹, with 66% of its kinetic energy on Ag, 17% on Se and 17% on Te. Under 40 cm⁻¹ the fit can be off by tens of cm⁻¹, and can hide a weak instability.", "At 300 K its phonons are strongly damped. Heat then also shifts their frequencies, which is left out, and can change the value by a third or more.", "A separate calculation of its harmonic spectrum, by frozen waves, found no imaginary mode at its own wavevectors."]}, "run_times": {"this_property": ["Drawing of randomly displaced supercells: 1 s on 4 vCPUs (Intel Xeon).", "r²SCAN+rVV10 single point, 162 runs: from 8 s (40 atoms, 6 k-points) to 22 s (40 atoms, 9 k-points) on 16 vCPUs (AMD EPYC), summing to 35 min.", "r²SCAN+rVV10 single point, 20 runs (24 atoms, 9 k-points): 17 to 28 s each on 4 vCPUs (AMD EPYC), summing to 7.7 min.", "r²SCAN DFPT permittivity and Born charges with their ground state (8 atoms, 72 k-points, further k-points of its own for the field's response): 24 s on 16 vCPUs (AMD EPYC).", "phono3py and FourPhonon, phonon Boltzmann transport with three-phonon scattering and randomly sampled four-phonon processes, after a fit of force constants to given forces (8 atoms, 1,210 three-phonon q-points): 2.6 min on 16 vCPUs (Intel Xeon).", "Together these used 11 vCPU-hours."]}}